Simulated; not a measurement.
{"formula": "Np2S3", "space_group": "Pnma", "property": "plasma frequency and Fermi velocity", "method": {"name": "r²SCAN", "program": "The DFT code and BoltzTraP2 26.3.1", "known_error": "In our tests on 28 metals, its plasma frequencies missed the measured ones by 13% in the median and were mostly too high, most of all in the magnets Fe and FeSn, at 1.7 and 2.6 times the measured."}, "notes": ["BoltzTraP2 interpolated the bands from 224 irreducible k-points. The sums over the Fermi surface are at 300 K, without spin–orbit coupling. The plasma frequency is Drude's, unscreened. All electrons are taken to have one mean free path λ, which isn't calculated. Correlations that make electrons heavier are left out.", "In reality an actinide's 5f bands are much changed by spin–orbit coupling and by correlation, which are left out, so these figures are only a rough guide wherever those bands reach the Fermi level.", "These are the figures of the magnetic order that is given, and can change much with that order.", "The remaining notes are on the crystal's structure and ground state.", "A partly filled 5f shell has several states in r²SCAN, and a calculation can end in one that is up to 0.1 eV per atom above the lowest, with another gap and another ranking of the magnetic orders.", "The ground state's moments on neptunium are the spins alone, without the orbital moments that spin–orbit coupling brings. The real moments on neptunium, and their order, may be quite different, or they may vanish.", "r²SCAN puts the filled 5f levels of neptunium too high and the empty ones too low, which can close a gap, and then makes its magnetic order unreliable.", "r²SCAN can give a metal moments that are too large, or that the real one lacks, and can choose the wrong order."], "caution": "Some of these results are doubtful; see the notes after them.", "values": {"plasma_frequency_eV": 0.2, "rms_fermi_velocity_1e5_m_per_s": 1.2, "resistivity_times_mean_free_path_1e-16_ohm_m2": null, "lowest_plasma_frequency_eV": 0.15, "highest_plasma_frequency_eV": 0.26, "resistivity_times_mean_free_path_along_best_axis_1e-16_ohm_m2": 965, "resistivity_times_mean_free_path_along_worst_axis_1e-16_ohm_m2": null, "spin_polarisation_of_current_percent": 57}, "structure": {"cell": {"a": 10.955, "b": 3.982, "c": 10.58}, "sites": [["Np", "4c", 0.0077, 0.25, 0.1863], ["Np", "4c", 0.192, 0.25, 0.5084], ["S", "4c", 0.1228, 0.25, 0.9467], ["S", "4c", 0.2713, 0.25, 0.2021], ["S", "4c", 0.4516, 0.25, 0.8715]], "relaxed_in": "r²SCAN", "starting_structure": "a calculated one from the Materials Project"}, "ground_state": {"method": "r²SCAN", "program": "dft", "energy_above_hull_meV_per_atom": 0, "magnetic_order": "ferromagnetic"}, "notes_on_the_results": {"notes": ["The plasma frequency is 0.26 eV along b, 0.16 along c and 0.15 along a, with a root mean square of 0.20.", "The resistivity times λ is 965 × 10⁻¹⁶ Ω m² along b, 2500 along c and 2600 along a, with a harmonic mean of 1700. A product of over 999 isn't given as a value, since it is only rough, and the k-mesh's noise can make it far too low.", "The mean plasma frequency is 0.17 eV for the majority spin and 0.09 eV for the minority spin, which add in squares. In these sums the two spins have 0.02 and 0.00 states per eV and atom. With one relaxation time, the current's spin polarisation is 57%, in favour of the majority spin.", "A plasma frequency under 0.2 eV may be mostly the k-mesh's noise.", "In this method it has few carriers, whose number rests on a slight overlap of the bands, so these figures are only rough.", "The remaining notes are on the crystal's structure and ground state.", "Learned potentials relaxed some other structures of this formula and put them higher, and DFT didn't calculate them, so one may still be lower.", "The ground state's bands, in r²SCAN, touch or overlap only slightly, and that functional can close a real gap.", "Spin–orbit coupling takes the ground state's density of states at the Fermi level from 0.04 to 0.19 per eV per atom."]}, "run_times": {"this_property": ["r²SCAN single point with band energies, 5 runs (20 atoms, 224 k-points, spin-polarised): from 20 min (bands at 40 k-points) to 29 min (bands at 320 k-points) on 16 vCPUs (AMD EPYC), summing to 2.0 h.", "BoltzTraP2, band interpolation and Boltzmann transport, 3 runs (20 atoms, 12 bands): from 3 s (40 irreducible k-points) to 4 s (224 irreducible k-points) on 4 vCPUs (AMD EPYC), summing to 10 s.", "Together these used 33 vCPU-hours."]}}